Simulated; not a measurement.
{"formula": "Pt3AuZn2", "space_group": "P4/mmm", "property": "electric field gradients and quadrupole couplings", "method": {"name": "r²SCAN", "program": "dft", "known_error": "These runs use's own PAW data, which differ from the ground state's."}, "notes": ["The gradients are for atoms at rest. Vzz is the tensor's principal value of largest size. A coupling is the size of eQVzz/h, for the isotope's tabulated quadrupole moment Q (Stone, IAEA, INDC(NDS)-0833, 2021). A site's number counts its element's sites in the structure's order.", "Spin–orbit coupling is left out, which can move the gradients at and beside Pt and Au. In our tests it moved some heavy elements' by next to nothing, and Bi's in Bi₂Se₃ by over half."], "caution": "Some of these results are doubtful; see the notes after them.", "structure": {"cell": {"a": 2.861, "c": 10.914}, "sites": [["Pt", "1a", 0, 0, 0], ["Pt", "2g", 0, 0, 0.312], ["Au", "1d", 0.5, 0.5, 0.5], ["Zn", "2h", 0.5, 0.5, 0.1592]], "relaxed_in": "r²SCAN", "starting_structure": "a calculated one from the Alexandria database"}, "values": {"sites": {"Pt1": {"Vzz_1e21_V_per_m2": 16.5, "asymmetry": 0.0}, "Pt2": {"Vzz_1e21_V_per_m2": 8.52, "asymmetry": 0.0}, "Au": {"Vzz_1e21_V_per_m2": -2.19, "asymmetry": 0.0, "Vzz_axis": "along c", "isotope": "197Au", "quadrupole_coupling_size_MHz": 28.9, "highest_NQR_line_MHz": 14.5}, "Zn": {"Vzz_1e21_V_per_m2": -2.12, "asymmetry": 0.0, "isotope": "67Zn", "quadrupole_coupling_size_MHz": 6.25, "highest_NQR_line_MHz": 1.88}}}, "ground_state": {"method": "r²SCAN", "program": "dft", "energy_above_hull_meV_per_atom": 21, "magnetic_order": "none"}, "notes_on_the_results": {"notes": ["At Au, a coarser mesh of k-points changes the gradient by 8%.", "By Löwdin's projections in the DFT code, Au's d orbitals hold 9.73 electrons, and dxy + dx²−y² − (dxz + dyz)/2 − dz² is +0.02, with z along the axis of Vzz. These counts move charge from anions to cations, so they compare only between sites with like neighbours, and to about 0.03 electron. A positive imbalance makes Vzz more positive, but uneven p orbitals, which aren't counted, often outweigh it.", "The gradient at Pt1 and Pt2 is what is left of large parts that cancel.", "The gradient at Au is less sure than the known error says. Those of linear gold(I) were 11 to 38% too small, and those of square-planar gold(III) up to 1.9 mm/s off, most of all where the measured one is near zero.", "At Pt1, Pt2 and Zn, a coarser mesh of k-points may change the gradient by up to a quarter, or by 0.04 × 10²¹ V/m² where it is small.", "We haven't compared a gradient at Pt1 and Pt2 with measurement, so the known error doesn't cover it."]}, "run_times": {"this_property": ["r²SCAN single point with electric field gradients (6 atoms, 4,410 k-points): 37 s on 4 vCPUs (Intel Xeon).", "r²SCAN single point with electric field gradients on a coarser k-mesh as a check (6 atoms, 1,936 k-points): 23 s on 4 vCPUs (Intel Xeon).", "r²SCAN single point (6 atoms, 972 k-points): 16 s on 4 vCPUs (AMD EPYC).", "Together these used 5.1 vCPU-minutes."]}}